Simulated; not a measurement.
{"formula": "C6H4BrNO2", "space_group": "P2_1/c", "property": "band gap", "method": {"name": "HSE06, without phonons or spin–orbit coupling, but for the values that name the coupling", "program": "dft", "known_error": "In our tests on crystals of molecules or rare-gas atoms, HSE06's gap was 2 to 4.6 eV narrower than our G₀W₀'s and 3.8 narrower than one measured band gap, though 0.3 above one edge of absorption."}, "notes": ["Coordinates of k are in the reciprocal axes of the conventional cell."], "caution": "The crystal's structure or ground state is in some doubt; see the notes after the results.", "values": {"band_gap_eV": 4.3, "gap_type": "indirect", "valence_top_at": "Γ", "conduction_bottom_at": "zone-boundary point k = (0.5, 0, 0)", "least_direct_gap_eV": 4.41, "least_direct_gap_at": "Γ", "band_gap_with_spin_orbit_eV": 4.27}, "structure": {"cell": {"a": 3.835, "b": 12.683, "c": 12.642, "beta": 95.35}, "sites": [["C", "4e", 0.0303, 0.0557, 0.3552], ["C", "4e", 0.1396, 0.1159, 0.4432], ["C", "4e", 0.1418, 0.7362, 0.6275], ["C", "4e", 0.1781, 0.6036, 0.2261], ["C", "4e", 0.2697, 0.71, 0.22], ["C", "4e", 0.4873, 0.7417, 0.8114], ["H", "4e", 0.1081, 0.5259, 0.8493], ["H", "4e", 0.2406, 0.2227, 0.0573], ["H", "4e", 0.302, 0.085, 0.511], ["H", "4e", 0.2706, 0.5593, 0.2962], ["O", "4e", 0.3753, 0.1866, 0.1211], ["O", "4e", 0.5309, 0.6471, 0.8232], ["N", "4e", 0.0531, 0.2177, 0.4516], ["Br", "4e", 0.2345, 0.5924, 0.6011]], "relaxed_in": "r²SCAN+rVV10", "starting_structure": "a measured one from the Crystallography Open Database"}, "ground_state": {"method": "r²SCAN+rVV10", "program": "dft", "energy_above_hull_meV_per_atom": 286, "band_gap_eV": 3.43, "magnetic_order": "none"}, "notes_on_the_results": {"notes": ["The gap with spin–orbit coupling is HSE06's, less the 0.03 eV that the coupling takes from the gap in r²SCAN on this structure.", "The remaining notes are on the crystal's structure and ground state.", "Its volume ends 6% smaller than in the measured structure from which it began. The calculation leaves out thermal and zero-point expansion.", "Another structure of this formula, a measured one (COD 8105170) in space group P2_1/c too, made of separate C₆H₄O₂NBr molecules whose atoms are bonded differently, lies 11 meV per atom below the crystal."]}, "run_times": {"this_property": ["HSE06 single point with band energies (56 atoms, 10 k-points, bands at 8 k-points): 51 s on 16 vCPUs (Intel Xeon).", "r²SCAN single point, 2 runs (56 atoms): 5 s (16 k-points) and 10 s (72 k-points) on 16 vCPUs (AMD EPYC).", "r²SCAN single point with band energies, 3 runs (56 atoms, 16 k-points): from 7 s (bands at 20 k-points) to 55 s (bands at 75 k-points) on 16 vCPUs, summing to 80 s.", "r²SCAN+SOC single point with band energies (56 atoms, 16 k-points, with a search for the band edges over many further k-points): 31 s on 16 vCPUs (Intel Xeon).", "Together these used 47 vCPU-minutes.", "Of these, the runs added for a study of the band edges with spin–orbit coupling (methods run: r²SCAN, r²SCAN+SOC) used 34 vCPU-minutes.", "A calculation may also rest on runs that weren't added for it."]}}